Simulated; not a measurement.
{"material": "LiSn", "space_group": "I4_1/amd (141)", "method": "Plane-wave PAW DFT in our DFT code, on a perfect, fully ordered crystal, which may really be disordered, or stable only at another pressure or temperature. The main method, r²SCAN, relaxed it at 0 K within its space group, and searched its primitive cell for a lower electronic or magnetic state. Its Fermi surface is in r²SCAN, PBEsol, LAK (the meta-GGA of Lebeda, Aschebrock and Kümmel), HSE06 and r²SCAN with spin–orbit coupling, all from that structure and any moments, with no further search. Spin–orbit coupling is left out unless it's named. The interpolated bands were cut into sheets at a row of energies, for a thermal mean at 295 K, and Chambers's formula was summed over the electrons' semiclassical orbits on them, without magnetic breakdown. Except in any section on phonons, the scattering isn't calculated. Every state is assumed to have either the same mean free path λ or the same relaxation time, whose size then cancels from the weak-field Hall coefficient. In r²SCAN, PBEsol, LAK, HSE06 and r²SCAN with spin–orbit coupling the sheets are the program's coarser ones, since the run with the usual ones failed. The Hall tensors for assumed scattering in r²SCAN, PBEsol, LAK, HSE06 and r²SCAN with spin–orbit coupling, at 295 K, and any bands' parts of them, come instead from further runs, in which our own code summed the weak-field limit of Chambers's formula over the sheets' triangles, with no orbits. Those sheets were cut at the usual accuracy, though in r²SCAN, PBEsol, LAK, HSE06 and r²SCAN with spin–orbit coupling without the program's optional refinement.", "definitions": "The Hall tensor R is that of E = (R B) × J, and is negative for electrons. Its mean is a third of its trace. The Hall density is 1/|eR|, from that mean, and counts the carriers only for a single round pocket. ρλ is the resistivity times an equal path, and its mean is that of the mean conductivity. The Hall mobility is the size of the mean R over the mean resistivity, so in an anisotropic metal it mixes directions. It's left out where the anisotropy is extreme, or puts it above the mobility for every choice of axes. The ballistic conductance is per area of the named plane. x lies along a, y in the plane of a and b, and z at right angles to both.", "tests": "Our tests, as shares of a Hall tensor's largest component (or of 0.5e-10 m³/C, if that is more), for assumed scattering: in the main method, finer meshes and sheets moved about 4,000 metals' tensors at 0 K by a median 0.3%, about one in 100 by over 10%, and the worst by 56%. Our own sum over the triangles stands in for the orbits where the usual sheets failed, where ρλ differs over tenfold between directions, or where the tensors at 0 and 295 K lie very far apart. In PBEsol, VASP with BoltzTraP2 repeated 131 cells of up to 8 atoms within a median 2.5% for equal paths and 5% for equal times, though a tenth were over about 20% off, and the worst 73%. The finer settings moved the mean transverse magnetoresistance at 100 T nm by a median 0.3% of itself and up to 20%, where it's over 0.001%. HSE06's k-mesh is twice as coarse as the others', and neither it nor the phonons' meshes were tested.", "lab_check": "Our Hall coefficients missed their lab check, which was fixed beforehand for equal paths. In 15 nonmagnetic compounds at room temperature, two of them silicides and none an aluminide, the main method's differed from the measured ones by a median 59%, with one sign wrong, and 5 of 14 elements' signs were wrong too. For equal times the compounds' differed by 57%, with no sign wrong. With the phonons' own scattering they differed by 39%, with no sign wrong, in the 14 that gave a value. Most of the measurements are of films or were read off figures, and three doubtful ones were left out. Other studies of three of our worst misses, which we looked for only afterwards, differ from those used by up to tenfold and lie nearer to ours, so these figures may overstate our errors up to twofold.", "series": ["The Li–Sn system: Hall coefficients"], "doubts": ["Some of these results are doubtful; see the notes after them."], "with_the_phonons'_scattering": "Its phonons weren't calculated, so its stability is unchecked too.", "Hall_coefficient_at_295_K_for_assumed_scattering_1e-10_m3_C": {"r²SCAN": {"equal_mean_free_paths": {"field along a": 6.33, "field along c": 2.0, "mean": 4.89}, "equal_relaxation_times": {"field along a": 8.13, "field along c": 3.17, "mean": 6.48}}, "PBEsol": {"equal_mean_free_paths": {"field along a": 7.76, "field along c": 2.03, "mean": 5.85}, "equal_relaxation_times": {"field along a": 8.39, "field along c": 2.78, "mean": 6.52}}, "LAK": {"equal_mean_free_paths": {"field along a": 5.68, "field along c": 1.75, "mean": 4.37}, "equal_relaxation_times": {"field along a": 7.58, "field along c": 3.0, "mean": 6.05}}, "HSE06": {"equal_mean_free_paths": {"field along a": 6.66, "field along c": 2.07, "mean": 5.13}, "equal_relaxation_times": {"field along a": 8.69, "field along c": 3.07, "mean": 6.81}}, "r²SCAN with spin–orbit coupling": {"equal_mean_free_paths": {"field along a": 5.83, "field along c": 1.02, "mean": 4.23}, "equal_relaxation_times": {"field along a": 6.96, "field along c": 1.96, "mean": 5.29}}}, "its_mean_for_equal_paths": {"sign": "All 5 methods with a value have it positive, though they share that assumption.", "range_across_methods_1e-10_m3_C": 1.62, "as_percent_of_their_mean_size": 33.0}, "from_that_mean": {"r²SCAN": {"sign": "as of holes", "Hall_density_1e22_per_cm3": 1.28, "Hall_density_per_atom": 0.269, "Hall_mobility_for_each_nm_of_path_cm2_V_s": 2.47}, "PBEsol": {"sign": "as of holes", "Hall_density_1e22_per_cm3": 1.07, "Hall_density_per_atom": 0.225, "Hall_mobility_for_each_nm_of_path_cm2_V_s": 2.9}, "LAK": {"sign": "as of holes", "Hall_density_1e22_per_cm3": 1.43, "Hall_density_per_atom": 0.301, "Hall_mobility_for_each_nm_of_path_cm2_V_s": 2.23}, "HSE06": {"sign": "as of holes", "Hall_density_1e22_per_cm3": 1.22, "Hall_density_per_atom": 0.257, "Hall_mobility_for_each_nm_of_path_cm2_V_s": 2.55}, "r²SCAN with spin–orbit coupling": {"sign": "as of holes", "Hall_density_1e22_per_cm3": 1.48, "Hall_density_per_atom": 0.312, "Hall_mobility_for_each_nm_of_path_cm2_V_s": 2.05}}, "by_band_in_r²SCAN_for_equal_paths": {"about": "The bands near the Fermi level, upwards in energy, but for those with next to no part. Two that a screw axis sticks together on a face of the zone count as one.", "bands": [{"percent_of_the_conductivity": 1.1, "part_of_the_mean_Hall_coefficient_1e-10_m3_C": 0.871}, {"percent_of_the_conductivity": 19.2, "part_of_the_mean_Hall_coefficient_1e-10_m3_C": 4.62}, {"percent_of_the_conductivity": 56.2, "part_of_the_mean_Hall_coefficient_1e-10_m3_C": 0.465}, {"percent_of_the_conductivity": 23.4, "part_of_the_mean_Hall_coefficient_1e-10_m3_C": -1.07}]}, "magnetoresistance": {"about": "The rise of the resistivity in a field, in % and to no finer than 0.001, for equal paths. It depends only on the field times the path. A mean is over fields and currents along x, y and z. These values have no lab check.", "transverse_mean": {"r²SCAN": {"100 T nm": 4.3, "1000 T nm": 92.0}, "PBEsol": {"100 T nm": 4.3, "1000 T nm": 95.0}, "LAK": {"100 T nm": 4.3, "1000 T nm": 93.0}, "HSE06": {"100 T nm": 4.2, "1000 T nm": 92.0}, "r²SCAN with spin–orbit coupling": {"100 T nm": 3.7, "1000 T nm": 91.0}}, "longitudinal_mean": {"r²SCAN": {"100 T nm": 2.5, "1000 T nm": 34.0}, "PBEsol": {"100 T nm": 2.5, "1000 T nm": 36.0}, "LAK": {"100 T nm": 2.5, "1000 T nm": 34.0}, "HSE06": {"100 T nm": 2.4, "1000 T nm": 33.0}, "r²SCAN with spin–orbit coupling": {"100 T nm": 2.0, "1000 T nm": 33.0}}, "in_r²SCAN_at_100_T_nm": {"field along x": {"current along x": 2.2, "current along y": 3.8, "current along z": 6.4}, "field along y": {"current along x": 3.8, "current along y": 2.2, "current along z": 6.4}, "field along z": {"current along x": 2.6, "current along y": 2.6, "current along z": 3.1}}}, "Fermi_surface": {"r²SCAN": {"rho_lambda_1e-16_ohm_m2": {"along a": 19.9, "along c": 19.6, "mean": 19.8}, "mean_speed_1e5_m_s": 9.51, "ballistic_conductance_1e15_S_m2": {"(001)": 0.377, "(100)": 0.369, "(110)": 0.39, "(101)": 0.371, "(111)": 0.39}}, "PBEsol": {"rho_lambda_1e-16_ohm_m2": {"along a": 20.2, "along c": 20.0, "mean": 20.1}, "mean_speed_1e5_m_s": 9.01, "ballistic_conductance_1e15_S_m2": {"(001)": 0.37, "(100)": 0.362, "(110)": 0.383, "(101)": 0.364, "(111)": 0.383}}, "LAK": {"rho_lambda_1e-16_ohm_m2": {"along a": 19.6, "along c": 19.6, "mean": 19.6}, "mean_speed_1e5_m_s": 9.94, "ballistic_conductance_1e15_S_m2": {"(001)": 0.379, "(100)": 0.373, "(110)": 0.395, "(101)": 0.375, "(111)": 0.395}}, "HSE06": {"rho_lambda_1e-16_ohm_m2": {"along a": 19.9, "along c": 20.5, "mean": 20.1}, "mean_speed_1e5_m_s": 10.1, "ballistic_conductance_1e15_S_m2": {"(001)": 0.365, "(100)": 0.367, "(110)": 0.386, "(101)": 0.368, "(111)": 0.386}}, "r²SCAN with spin–orbit coupling": {"rho_lambda_1e-16_ohm_m2": {"along a": 20.3, "along c": 21.2, "mean": 20.6}, "mean_speed_1e5_m_s": 9.01, "ballistic_conductance_1e15_S_m2": {"(001)": 0.354, "(100)": 0.36, "(110)": 0.378, "(101)": 0.361, "(111)": 0.378}}}, "at_0_K": {"Hall_coefficient_1e-10_m3_C": {"r²SCAN": {"equal_mean_free_paths": {"field along a": 6.45, "field along c": 2.1, "mean": 5.0}, "equal_relaxation_times": {"field along a": 8.15, "field along c": 3.27, "mean": 6.53}}}, "largest_change_of_a_component_with_finer_meshes_and_sheets_in_r²SCAN": {"equal_mean_free_paths": {"1e-10_m3_C": 0.016, "percent_of_the_largest_component": 0.2}, "equal_relaxation_times": {"1e-10_m3_C": 0.011, "percent_of_the_largest_component": 0.1}}}, "copper_calculated_likewise": {"Hall_coefficient_at_295_K_1e-10_m3_C": {"with_the_phonons'_scattering": {"r²SCAN": -0.399, "PBEsol": -0.389, "RPBE": -0.477}, "equal_mean_free_paths": {"r²SCAN": -0.357, "PBEsol": -0.358, "LAK": -0.35, "HSE06": -0.375}, "equal_relaxation_times": {"r²SCAN": -0.452, "PBEsol": -0.453, "LAK": -0.444, "HSE06": -0.472}}, "transverse_magnetoresistance_at_100_T_nm_percent": {"r²SCAN": 0.027, "PBEsol": 0.027, "LAK": 0.027, "HSE06": 0.028}}, "structure_in_r²SCAN": {"conventional_cell": {"lengths_A": [4.4328, 4.4328, 25.7653], "angles_deg": [90.0, 90.0, 90.0]}, "primitive_vectors_A": [[-2.2164, 2.2164, 12.8827], [2.2164, -2.2164, 12.8827], [2.2164, 2.2164, -12.8827]], "fractional_sites": [["Li", 0.75, 0.25, 0.5], ["Li", 0.0, 0.0, 0.0], ["Li", 0.1623, 0.1623, 0.0], ["Li", 0.9123, 0.4123, 0.5], ["Li", 0.5877, 0.0877, 0.5], ["Li", 0.8377, 0.8377, 0.0], ["Sn", 0.5, 0.5, 0.0], ["Sn", 0.25, 0.75, 0.5], ["Sn", 0.3291, 0.3291, 0.0], ["Sn", 0.0791, 0.5791, 0.5], ["Sn", 0.4209, 0.9209, 0.5], ["Sn", 0.6709, 0.6709, 0.0]]}, "notes_on_the_results": {"doubts": ["In HSE06 the program warned of a possible lower state, with a gap or unpaired spins, though true metals can get that warning too. None was searched for."]}, "run_times": ["r²SCAN relaxation of the crystal, with a search for lower electronic states, in our DFT code (12 atoms): 953 s on 32 vCPUs (Intel Xeon).", "r²SCAN Fermi sheets at 295 K, with their orbits in a magnetic field, in our DFT code, in which at least one calculation stopped for want of memory: 75 s on 16 vCPUs (AMD EPYC).", "r²SCAN Fermi sheets at 295 K, with their orbits in a magnetic field, in our DFT code (12 atoms): 120 s on 16 vCPUs (Intel Xeon).", "r²SCAN Fermi sheets at 0 K, with their orbits in a magnetic field, in our DFT code, 2 runs (12 atoms): 174 to 201 s each on 16 vCPUs (AMD EPYC, Intel Xeon).", "PBEsol Fermi sheets at 295 K, with their orbits in a magnetic field, in our DFT code, in which at least one calculation stopped for want of memory: 112 s on 16 vCPUs (Intel Xeon).", "PBEsol Fermi sheets at 295 K, with their orbits in a magnetic field, in our DFT code (12 atoms): 142 s on 16 vCPUs (Intel Xeon).", "LAK Fermi sheets at 295 K, with their orbits in a magnetic field, in our DFT code, in which at least one calculation stopped for want of memory: 147 s on 16 vCPUs (AMD EPYC 9755).", "LAK Fermi sheets at 295 K, with their orbits in a magnetic field, in our DFT code (12 atoms): 119 s on 16 vCPUs (AMD EPYC).", "HSE06 Fermi sheets at 295 K, with their orbits in a magnetic field, in our DFT code, in which at least one calculation stopped for want of memory: 141 s on 16 vCPUs (AMD EPYC).", "HSE06 Fermi sheets at 295 K, with their orbits in a magnetic field, in our DFT code (12 atoms): 127 s on 16 vCPUs (Intel Xeon).", "r²SCAN with spin–orbit coupling Fermi sheets at 295 K, with their orbits in a magnetic field, in our DFT code, in which at least one calculation stopped for want of memory: 247 s on 16 vCPUs (AMD EPYC).", "r²SCAN with spin–orbit coupling Fermi sheets at 295 K, with their orbits in a magnetic field, in our DFT code (12 atoms): 124 s on 16 vCPUs (AMD EPYC).", "r²SCAN Fermi sheets at 295 K, for the sum over their triangles, in our DFT code (12 atoms): 50 s on 16 vCPUs (AMD EPYC).", "PBEsol Fermi sheets at 295 K, for the sum over their triangles, in our DFT code (12 atoms): 65 s on 16 vCPUs (AMD EPYC).", "LAK Fermi sheets at 295 K, for the sum over their triangles, in our DFT code (12 atoms): 103 s on 16 vCPUs (Intel Xeon).", "HSE06 Fermi sheets at 295 K, for the sum over their triangles, in our DFT code (12 atoms): 151 s on 16 vCPUs (AMD EPYC).", "r²SCAN with spin–orbit coupling Fermi sheets at 295 K, for the sum over their triangles, in our DFT code (12 atoms): 175 s on 16 vCPUs (AMD EPYC)."]}